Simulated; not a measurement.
{"formula": "WRh6Sn", "space_group": "P4/mmm", "property": "Bader charges", "method": {"name": "r²SCAN, with Bader's analysis of the density", "program": "our DFT code", "known_error": "In our tests on over 100 crystals, our DFT code's and VASP's mean charges of an element differed by 0.01 e in the median, and by about 0.3 e at most, in perchlorates, where our DFT code's match a calculation with all the electrons."}, "notes": ["Sites are numbered by element in the order of the structure's list, and are given only where an element's atoms differ by 0.05 e or more.", "A Bader charge is not an oxidation state: in a salt it's usually smaller, and in an alloy it also counts how the atoms share the space.", "Our own script averages the atoms' charges, and gives any maximum of the density on a bond between two like atoms of a non-metal or metalloid to those atoms.", "Electrons between the atoms, as in an electride, count as an atom's unless the density has a maximum there.", "The values leave out spin–orbit coupling."], "structure": {"cell": {"a": 3.873, "c": 7.783}, "sites": [["W", "1a", 0, 0, 0], ["Rh", "1c", 0.5, 0.5, 0], ["Rh", "1d", 0.5, 0.5, 0.5], ["Rh", "4i", 0, 0.5, 0.2363], ["Sn", "1b", 0, 0, 0.5]], "relaxed_in": "r²SCAN", "starting_structure": "a calculated one from the Alexandria database"}, "values": {"mean_charges_e": {"W": 1.18, "Rh": -0.34, "Sn": 0.85}, "charges_of_unlike_sites_e": {"Rh1": -0.3, "Rh2": -0.39, "Rh3": -0.34}, "mean_basin_volumes_Å3": {"W": 12.8, "Rh": 14.9, "Sn": 14.5}}, "ground_state": {"method": "r²SCAN", "program": "our DFT code", "energy_above_hull_meV_per_atom": 0, "magnetic_order": "none"}, "run_times": {"this_property": ["Our DFT code, r²SCAN single point with Bader charges (8 atoms, 810 k-points): 26 s on 4 vCPUs (AMD EPYC)."]}}